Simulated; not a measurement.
{"formula": "KLiWF6", "space_group": "C2/c", "property": "refractive index and optical absorption", "method": {"name": "r²SCAN+U by independent particles, moved to HSE06's gap, without excitons, local fields, phonons or spin–orbit coupling", "program": "dft", "known_error": "We have no test on magnets, and in our tests on 54 other crystals with direct gaps over 1.2 eV, it missed the refractive index measured below the gap by 3% on average."}, "notes": ["In a magnet one shift for all transitions is crude, and those within an ion's own shell, which colour many such crystals, are missing. If p, d or f levels of W form a band edge, spin–orbit coupling mixes them, which can brighten a weak or forbidden transition, though not one that parity forbids, and can shrink the spread between polarisations.", "Spin–orbit coupling, which is left out, may change the gap and this spectrum.", "The onsets share the error of HSE06's gap. In our one test on a magnet of a 4d or 5d metal HSE06's gap was about 2 eV wider than the measured one, and in 44 magnetic insulators of 3d metals it missed by 0.7 eV on average.", "The remaining notes are on the crystal's structure and ground state.", "The gap in r²SCAN+U may be too narrow, but a U on Mo or W can also open a gap in a crystal that is really a metal.", "The magnetic orders were compared without spin–orbit coupling, which is strong on W, and can change which is lowest.", "r²SCAN+U can choose the wrong magnetic order, or give one to a crystal that really has none.", "With a U, an order of the d orbitals can distort a crystal far more than it really does."], "caution": "Some of these results are doubtful; see the notes after them.", "structure": {"cell": {"a": 5.464, "b": 9.054, "c": 11.376, "beta": 90.94}, "sites": [["K", "4a", 0, 0, 0], ["Li", "4e", 0, 0.3215, 0.25], ["W", "4e", 0, 0.6643, 0.25], ["F", "8f", 0.137, 0.4981, 0.342], ["F", "8f", 0.1831, 0.1954, 0.8478], ["F", "8f", 0.1888, 0.1757, 0.3426]], "relaxed_in": "r²SCAN+U (U = 3 eV on W)", "starting_structure": "a calculated one from the Alexandria database"}, "values": {"refractive_index_at_long_wavelengths": 1.47, "electronic_permittivity": 2.17, "refractive_index_at_589_nm": 1.49, "refractive_index_at_589_nm_by_polarisation": {"at 26° from c": 1.48, "at 3° from b": 1.49, "at 27° from a": 1.5}, "birefringence_at_long_wavelengths": 0.019, "birefringence_at_589_nm": 0.021, "abbe_number": null, "onset_of_direct_absorption_at_1_per_μm_eV": 6.07, "onset_above_band_gap_eV": 3.89, "onset_of_direct_absorption_at_10_per_μm_eV": 6.69, "direct_absorption_at_589_nm_per_μm": 0, "efficiency_of_an_ideal_solar_cell_0.5_μm_thick_by_direct_absorption_percent": 1.1}, "ground_state": {"method": "r²SCAN+U", "program": "dft", "energy_above_hull_meV_per_atom": 19, "magnetic_order": "ferromagnetic", "kind_of_order_is_decided_in_this_method": false}, "notes_on_the_results": {"notes": ["Every transition is moved down by 0.21 eV, which makes the least direct gap 2.22 eV, as in HSE06. The band gap in HSE06 is 2.18 eV, and without phonons nothing is absorbed between the two.", "The transition across r²SCAN+U's least direct gap, at Γ, is forbidden or nearly so: its Kane energy 2|p|²/m is under 0.01 eV. No transition at that point up to 3.0 eV higher has a mean Kane energy of 1 eV.", "Direct absorption that is under 1 per μm, but can still matter in a thick piece, begins at the least direct gap of 2.22 eV.", "Some polarisation reaches 1 per μm at 2.28 eV, but from 2.29 to 6.04 eV none does, and only at 6.17 eV do they all. The first polarisation lies at 13° from a and the last along b, 90° apart. In between, the strongest absorption falls back to 0.00 per μm, at 2.61 eV.", "Up to 9 eV, the mean ε₂, smoothed by 0.1 eV, has peaks of 1.1 at 6.9 eV, 1.1 at 7.9 eV and 1.5 at 8.6 eV.", "The mean index rises by 0.0040 from 656 to 486 nm, for an Abbe number of 121.8, which doesn't count, since the crystal absorbs at or near those wavelengths.", "Sunlight (AM1.5G) offers 11.0 mA/cm² above the band gap of 2.18 eV, of which a film 500 nm thick on a mirror, with no reflection at its front, absorbs 0.6. With only the radiative loss of a perfect absorber with that gap, a film's efficiency would be 1.1%.", "A weaker band lies below the main absorption, and the onset at 1 per μm may be either's.", "The remaining notes are on the crystal's structure and ground state.", "The crystal's relaxation began in space group P-31c with 18 atoms in the primitive cell, and didn't keep that symmetry.", "The lowest calculated mixture of competing phases rests on the fitted energy of W, with which that metal's compounds are usually off by 0.1 eV for each of its atoms, and seldom by over 0.3. Alloys and other metal-rich compounds of W are left out in r²SCAN+U, and one of them might lower the mixture.", "The magnetic order is undecided, since the lowest states are too close to rank with confidence."]}, "run_times": {"this_property": ["HSE06 single point with band energies, 2 runs (18 atoms, 30 k-points, bands at 4 k-points, spin-polarised): 26 to 73 s each on 16 vCPUs.", "PBEsol+U single point, 2 runs (18 atoms, 12 k-points, spin-polarised): 6 to 9 s each on 4 vCPUs (Intel Xeon).", "PBEsol+U search for the lowest filling of the orbitals (18 atoms, 12 k-points, spin-polarised, light settings): 53 s on 4 vCPUs (Intel Xeon).", "r²SCAN+U single point with independent-particle optics (18 atoms, 147 k-points, 139 bands, k·p interpolation between the k-points, spin-polarised): 47 s on 16 vCPUs (Intel Xeon).", "r²SCAN+U single point with independent-particle optics (18 atoms, 147 k-points, 1 k-point for the optics, 37 empty bands, spin-polarised): 36 s on 16 vCPUs (Intel Xeon).", "Together these used 53 vCPU-minutes."]}}